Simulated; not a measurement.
{"formula": "PrYNBr3", "space_group": "C2/m", "property": "refractive index and optical absorption", "method": {"name": "r²SCAN+rVV10 by independent particles, moved to HSE06's gap, without excitons, local fields, phonons or spin–orbit coupling", "program": "our DFT code", "known_error": "We have no test with 4f electrons held in the core, and in our tests on 54 other crystals with direct gaps over 1.2 eV, it missed the refractive index measured below the gap by 3% on average."}, "notes": ["Local fields would lower the index and the absorption most for light polarised perpendicular to its layers. In our tests on four layered semiconductors, that index less the one within the layers was 0.2 to 0.6 too high, so a large birefringence may be half the real one, and a small one many times too small or of the wrong sign. The 4f electrons of Pr are held in the core, so every transition from or to them is missing, and the real crystal can absorb light below these onsets.", "The onsets share the error of HSE06's gap. In our tests on six semiconductors with 4f electrons in the core, HSE06's gap was narrower than the measured one, mostly an edge of absorption, by 0.35 eV on average and by up to 0.6.", "Coordinates of k are in the reciprocal axes of the conventional cell.", "The remaining notes are on the crystal's structure and ground state.", "Pr is calculated as trivalent, with its 4f electrons held in the core, so their moment and levels are left out. Its PAW file is pslibrary's, regenerated with an added f projector that was set by agreement with VASP.", "The gap in r²SCAN+rVV10 is usually too narrow, but the 4f levels that are left out, above all Pr's and Tb's, can really lie inside a wide gap, and make the real one narrower still."], "values": {"refractive_index_at_long_wavelengths": 2.07, "electronic_permittivity": 4.27, "refractive_index_at_589_nm": 2.13, "refractive_index_at_589_nm_by_polarisation": {"at 20° from a": 2.09, "along b": 2.15, "at 50° from c": 2.17}, "birefringence_at_long_wavelengths": 0.061, "birefringence_at_589_nm": 0.073, "abbe_number": 21, "onset_of_direct_absorption_at_1_per_μm_eV": 3.44, "onset_above_band_gap_eV": 0.65, "onset_of_direct_absorption_at_10_per_μm_eV": 4.11, "direct_absorption_at_589_nm_per_μm": 0, "efficiency_of_an_ideal_solar_cell_0.5_μm_thick_by_direct_absorption_percent": 1.1}, "structure": {"cell": {"a": 16.893, "b": 3.978, "c": 11.195, "beta": 120.16}, "sites": [["Pr", "4i", 0.1348, 0, 0.2877], ["Y", "4i", 0.4187, 0, 0.0432], ["N", "4i", 0.4293, 0, 0.8517], ["Br", "4i", 0.0554, 0, 0.75], ["Br", "4i", 0.2232, 0, 0.1114], ["Br", "4i", 0.342, 0, 0.4834]], "relaxed_in": "r²SCAN+rVV10", "starting_structure": "a calculated one from the Open Quantum Materials Database"}, "ground_state": {"method": "r²SCAN+rVV10", "program": "our DFT code", "energy_above_hull_meV_per_atom": 31, "magnetic_order_without_4f_moments": "none"}, "notes_on_the_results": {"notes": ["Every transition is moved up by 0.71 eV, which makes the least direct gap 3.41 eV, as in HSE06. The band gap in HSE06 is 2.79 eV, and without phonons nothing is absorbed between the two.", "The transition across r²SCAN+rVV10's least direct gap, at the zone-boundary point k = (1, 0, 0), is forbidden or nearly so: its Kane energy 2|p|²/m is under 0.01 eV. The first transition at that point whose mean Kane energy is 1 eV or more lies 0.45 eV higher.", "Some polarisation reaches 1 per μm at 3.41 eV, and at 3.55 eV all of them do, a spread of 0.14 eV. The first polarisation lies at 5° from a and the last at 49° from c, 67° apart.", "Up to 10 eV, the mean ε₂, smoothed by 0.1 eV, has peaks of 1.1 at 4.2 eV and 6.9 at 8.4 eV.", "Sunlight (AM1.5G) offers 3.2 mA/cm² above the band gap of 2.79 eV, of which a film 500 nm thick on a mirror, with no reflection at its front, absorbs 0.5 by direct transitions. With only the radiative loss of a perfect absorber with that gap, a film's efficiency would be 1.1%. With so indirect a gap a real film also absorbs with a phonon's help, as silicon does, and could be far more efficient."]}, "run_times": {"this_property": ["Our DFT code, HSE06 single point with band energies (12 atoms, 36 k-points, bands at 3 k-points): 3.1 min on 16 vCPUs (Intel Xeon).", "Our DFT code, r²SCAN+rVV10 single point with independent-particle optics (12 atoms, 60 k-points, 15-point k-mesh for the optics, 127 bands, k·p interpolation between the k-points): 1.7 min on 4 vCPUs (Intel Xeon).", "Our DFT code, r²SCAN+rVV10 single point with independent-particle optics (12 atoms, 60 k-points, 1 k-point for the optics, 46 empty bands): 52 s on 4 vCPUs (Intel Xeon).", "Together these used 59 vCPU-minutes."]}}